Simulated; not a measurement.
{"material": "amorphous Ta₈₈Zr₁₂ oxide", "family": "optical oxide films and glasses", "design": {"base": "Ta", "second": "Zr", "second_percent": 12, "third": null, "third_percent": 0, "fourth": null, "fourth_percent": 0}, "nominal_atomic_percent": {"O": 70.93, "Ta": 25.58, "Zr": 3.49}, "method": "One cell of this glass, which learned potentials quenched from the melt and DFT then relaxed. One cell's values scatter about the glass's. Springs kept the hot anions from pairing. So fast a quench leaves more disorder than a real glass has, and the composition may really crystallise or unmix. VASP then calculated the cells in r²SCAN+rVV10 at one k-point, without spin. A cell counts as relaxed if no force is over 0.15 eV/Å. A learned potential proposes how the ions follow a strain or a field, and directions in which it slides are pinned. That can leave one cell's modulus a fifth too high. The moduli are Voigt's averages, an upper bound. Neighbours are counted within 1.32 times the cation's usual distance to its three nearest anions, and their means are over the cations. The mean bond length averages each kind of bond's median. The formation energy is from the elements' crystals and molecules, whose runs had their own cutoff and k-meshes, with no correction. The electrons' responses are plain r²SCAN's. The spectrum is of independent electrons on a finer mesh, with the empty bands raised by HSE06's shift. Tauc's line is fitted where α is 30,000 to 200,000 per cm, and no gap is given where it ends well below the cells' lowest transitions. The index is at 633 nm, from ε∞ in a finite field, with that spectrum's dispersion.", "check_against_measurements": {"summary": "Against measurements on dense films and bulk glasses of oxides and oxynitrides, this method's mean error, and its root-mean-square error in a change, were: density 1% low and 5% (45 cases); Young's modulus 18% low and 21% (29 cases); index 1% high and 3% (34 cases); dielectric constant κ 3% low and 37% (76 cases); Tauc gap 13% low and 23% (31 cases, and 1 with no value). Over amorphous materials of all sorts, they were 1% high and 2% for 50 bond lengths, and 1% high and 13% for 53 coordination numbers. No formation energy or thermal conductivity was compared.", "properties": {"density": {"bar": "met", "least_change_taken_as_resolved": "12%"}, "Young's modulus": {"bar": "missed, with an error in a change of 21% (23% among films), against a bar of 11% and 64% for predicting no change", "least_change_taken_as_resolved": "26%"}, "refractive index": {"bar": "missed, with an error in a change of 4.1% among films, against a bar of 3.5% and 19% for predicting no change", "least_change_taken_as_resolved": "7%"}, "dielectric constant κ": {"bar": "missed, with an error in a change of 37% (45% among films), against a bar of 15% and 90% for predicting no change", "least_change_taken_as_resolved": "57%"}, "Tauc gap": {"bar": "missed, with an error in a change of 23%, against a bar of 9% and 39% for predicting no change", "least_change_taken_as_resolved": "26%"}, "mean bond length": {"bar": "missed, with an error in a change of 2.7% among films, against a bar of 2% and 22% for predicting no change", "least_change_taken_as_resolved": "4%"}, "mean coordination number": {"bar": "missed, with an error in a change of 13% (15% among films), against a bar of 10% and 69% for predicting no change", "least_change_taken_as_resolved": "17%"}}}, "atoms_in_the_cell": {"O": 73, "Ta": 26, "Zr": 4}, "density_g_per_cm3": 7.236, "youngs_modulus_gpa": 102.938, "mean_coordination": 5.9, "mean_bond_length_angstrom": 1.995, "formation_energy_ev_per_atom": -3.095, "static_dielectric_constant": 17.573, "refractive_index": 2.096, "tauc_gap_ev": 4.754, "bulk_modulus_gpa": 84.815, "shear_modulus_gpa": 39.661, "electronic_dielectric_constant": 4.218, "hse06_gap_between_levels_at_gamma_ev": 4.727, "failures": [], "structure_from_the_learned_potential": {"cubic_cell_side_angstrom": 11.415, "positions_angstrom": {"O": [[0.405, 9.244, 6.993], [6.503, 2.603, 2.379], [2.154, 1.757, 5.157], [10.748, 9.887, 1.599], [7.967, 6.235, 9.442], [0.508, 4.668, 8.111], [2.662, 10.536, 5.894], [10.088, 4.893, 10.386], [0.373, 1.016, 2.116], [6.583, 1.779, 7.119], [5.392, 6.196, 1.648], [3.606, 10.176, 0.474], [6.064, 6.987, 7.51], [8.207, 4.862, 7.025], [2.683, 0.938, 10.456], [6.429, 4.564, 11.249], [2.129, 10.882, 8.283], [3.544, 8.058, 2.144], [0.98, 5.238, 2.027], [1.835, 10.202, 2.971], [4.218, 0.695, 7.014], [0.855, 4.497, 5.012], [4.609, 9.724, 4.119], [10.891, 2.189, 9.255], [8.473, 8.595, 2.412], [8.468, 7.534, 5.877], [2.117, 7.158, 6.944], [6.166, 10.442, 7.05], [9.867, 10.62, 9.362], [4.747, 10.531, 9.337], [2.473, 2.368, 8.286], [7.629, 10.448, 3.852], [9.44, 3.193, 2.743], [0.86, 7.803, 1.56], [1.951, 2.831, 2.83], [8.297, 9.759, 0.112], [5.621, 0.606, 4.739], [8.328, 2.982, 8.805], [2.985, 8.7, 9.06], [3.52, 2.923, 0.523], [4.237, 8.878, 6.813], [7.834, 5.544, 2.717], [1.84, 3.996, 10.419], [11.076, 6.61, 6.273], [1.097, 9.969, 10.676], [3.073, 5.518, 0.79], [0.097, 11.392, 4.512], [4.976, 7.155, 10.287], [6.788, 7.71, 4.02], [9.37, 1.757, 5.227], [2.946, 4.504, 6.319], [7.053, 8.859, 9.294], [5.971, 8.942, 1.714], [5.842, 11.342, 1.952], [8.612, 0.503, 1.879], [7.713, 7.123, 0.417], [0.348, 0.899, 6.938], [4.349, 2.934, 4.046], [10.233, 8.199, 10.638], [1.484, 7.617, 3.953], [7.418, 3.565, 4.948], [3.519, 0.516, 2.792], [7.414, 0.479, 9.532], [0.156, 3.135, 0.455], [5.047, 1.876, 9.448], [3.119, 5.364, 3.631], [9.336, 10.004, 5.939], [9.359, 7.861, 8.156], [10.352, 0.519, 11.229], [9.25, 0.997, 7.575], [8.848, 2.483, 11.203], [4.254, 4.485, 9.774], [10.352, 8.504, 4.254]], "Ta": [[7.845, 6.57, 7.51], [5.931, 0.534, 8.392], [3.484, 2.749, 10.011], [2.237, 1.0, 7.053], [1.563, 0.71, 3.446], [10.709, 10.003, 11.065], [1.235, 5.479, 6.587], [8.362, 8.052, 10.365], [4.806, 5.587, 11.236], [2.335, 9.043, 7.287], [10.243, 0.336, 5.966], [9.27, 1.044, 9.575], [1.836, 3.834, 1.134], [7.594, 10.407, 1.823], [0.367, 8.953, 2.929], [10.288, 8.261, 6.564], [2.235, 6.683, 2.484], [0.051, 3.825, 9.806], [6.867, 7.14, 2.175], [2.892, 10.559, 10.195], [7.76, 3.744, 3.19], [5.164, 1.462, 3.209], [2.681, 3.804, 4.57], [4.276, 9.789, 2.224], [8.336, 8.809, 4.324], [4.702, 10.586, 5.818]], "Zr": [[8.147, 4.211, 10.314], [10.084, 1.856, 1.354], [5.189, 8.463, 8.705], [8.2, 2.74, 6.726]]}}, "structure_relaxed_by_dft": {"cubic_cell_side_angstrom": 11.27, "positions_angstrom": {"O": [[0.274, 9.157, 6.89], [6.729, 2.749, 2.773], [2.123, 1.759, 4.936], [10.312, 9.832, 2.046], [7.837, 6.225, 9.42], [0.524, 4.336, 7.965], [2.595, 10.413, 5.808], [9.88, 4.734, 10.283], [0.261, 1.02, 2.189], [6.704, 1.829, 7.135], [5.28, 5.865, 1.606], [3.679, 10.21, 0.398], [5.852, 6.992, 7.504], [7.391, 4.497, 7.657], [2.632, 1.162, 10.381], [6.374, 4.372, 10.869], [2.0, 10.845, 8.184], [3.459, 8.041, 1.999], [0.724, 5.333, 1.68], [2.003, 10.141, 2.86], [4.198, 0.74, 6.898], [0.785, 4.345, 4.943], [4.562, 9.671, 4.068], [11.072, 1.544, 9.236], [8.32, 8.344, 2.48], [8.282, 7.127, 5.853], [2.001, 7.069, 6.938], [6.171, 10.35, 6.95], [9.709, 9.925, 9.507], [4.619, 10.507, 9.2], [2.48, 2.426, 7.97], [7.489, 10.232, 3.903], [9.617, 3.292, 2.588], [0.695, 8.167, 1.488], [1.938, 2.88, 2.565], [8.315, 9.616, 0.276], [5.584, 0.704, 4.723], [9.379, 3.2, 8.313], [2.82, 8.666, 9.06], [3.674, 3.432, 0.312], [4.138, 8.826, 6.843], [7.858, 5.616, 2.649], [1.664, 3.88, 10.128], [10.858, 6.356, 6.329], [1.104, 9.93, 10.746], [2.834, 5.738, 0.556], [0.137, 10.809, 4.382], [4.862, 7.018, 10.257], [6.488, 7.527, 3.992], [9.176, 1.481, 5.061], [2.992, 4.602, 6.044], [6.864, 8.897, 9.307], [5.887, 8.901, 1.718], [5.791, 0.013, 1.966], [8.362, 0.641, 1.911], [7.449, 7.168, 0.349], [0.315, 0.939, 6.593], [4.292, 3.019, 3.904], [10.148, 7.798, 10.796], [1.395, 7.579, 3.809], [8.204, 4.037, 5.165], [3.541, 0.683, 2.636], [7.43, 0.444, 9.433], [0.132, 2.98, 0.342], [5.018, 1.939, 9.272], [2.869, 5.423, 3.278], [9.033, 9.68, 5.926], [9.068, 7.728, 8.12], [10.243, 0.172, 0.004], [9.224, 0.636, 7.507], [8.924, 2.283, 10.675], [4.142, 4.596, 9.3], [10.153, 8.221, 4.378]], "Ta": [[7.535, 6.362, 7.51], [5.93, 0.541, 8.321], [3.421, 2.885, 9.634], [2.19, 0.979, 6.834], [1.662, 0.772, 3.291], [10.684, 9.497, 0.162], [1.216, 5.292, 6.547], [8.323, 8.087, 10.198], [4.7, 5.324, 11.041], [2.236, 8.924, 7.262], [10.068, 0.096, 5.84], [9.398, 0.545, 9.499], [1.739, 3.952, 0.909], [7.52, 10.269, 1.931], [0.311, 9.08, 3.28], [10.084, 8.023, 6.542], [1.992, 6.804, 2.11], [11.056, 3.415, 9.584], [6.631, 7.042, 2.06], [2.761, 10.618, 10.082], [8.087, 3.926, 3.331], [5.261, 1.567, 3.179], [2.619, 3.909, 4.299], [4.141, 9.801, 2.187], [8.078, 8.503, 4.344], [4.673, 10.465, 5.779]], "Zr": [[8.042, 4.148, 9.766], [9.889, 1.793, 1.222], [5.018, 8.394, 8.799], [8.373, 2.663, 6.679]]}}, "run_times": ["melt and quench on the learned potential PET-MAD-S 1.6 (with VASP's single points, to correct its pressure), 6 runs (100 to 103 atoms): 4,658 to 5,398 s each on 4 vCPUs (AMD EPYC, Intel Xeon).", "r²SCAN+rVV10 relaxation in VASP, 6 runs (100 to 103 atoms): 427 to 4,885 s each on 16 vCPUs (AMD EPYC, Intel Xeon).", "r²SCAN response to a field in VASP, 4 runs (100 to 103 atoms): 1,276 to 4,149 s each on 16 vCPUs (AMD EPYC, Intel Xeon).", "r²SCAN+rVV10 force constants in VASP, 4 runs (100 to 103 atoms): 489 to 752 s each on 16 vCPUs (AMD EPYC).", "r²SCAN+rVV10 elastic constants in VASP, 6 runs (100 to 103 atoms): 877 to 1,631 s each on 16 vCPUs (AMD EPYC, Intel Xeon).", "HSE06 levels in VASP, 4 runs (100 to 103 atoms): 223 to 385 s each on 16 vCPUs (AMD EPYC, Intel Xeon).", "r²SCAN optical spectrum in VASP, 4 runs (100 to 103 atoms): 526 to 1,095 s each on 16 vCPUs (AMD EPYC, Intel Xeon).", "r²SCAN response to a field in VASP (again, by damped steps, as the Born charges had missed their sum rule) (103 atoms): 3,042 s on 16 vCPUs (AMD EPYC)."]}